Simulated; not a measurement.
{"formula": "TaPd2Cu2", "space_group": "C2/m", "property": "electric field gradients and quadrupole couplings", "method": {"name": "r²SCAN", "program": "our DFT code", "known_error": "In our tests on 74 crystals, 83 quadrupole couplings of various elements lay typically 10% from the measured ones, and within 25% four times in five, though small ones can be far off."}, "notes": ["The gradients are for atoms at rest. Vzz is the tensor's principal value of largest size. A coupling is the size of eQVzz/h, for the isotope's tabulated quadrupole moment Q (Stone, IAEA, INDC(NDS)-0833, 2021).", "Spin–orbit coupling is left out, which can move the gradients at and beside Ta. In our tests it moved some heavy elements' by next to nothing, and Bi's in Bi₂Se₃ by over half.", "The gradient at Pd is what is left of large parts that cancel. In our repeats of gradients over 0.3 × 10²¹ V/m² that passed our other checks, our DFT code's and VASP's sizes differed by over a quarter at 3 of 36 sites of Pd and 12 of 55 of Pt."], "caution": "Some of these results are doubtful; see the notes after them.", "values": {"sites": {"Ta": {"Vzz_1e21_V_per_m2": 12.9, "asymmetry": 0.35, "isotope": "181Ta", "quadrupole_coupling_size_MHz": 990, "highest_NQR_line_MHz": 210}, "Pd": {"Vzz_1e21_V_per_m2": -5.8, "asymmetry": 0.16, "isotope": "105Pd", "quadrupole_coupling_size_MHz": 92.5, "highest_NQR_line_MHz": 27.6}, "Cu": {"Vzz_1e21_V_per_m2": -2.35, "asymmetry": 0.77, "Vzz_axis": "along its bonds to Cu and Pd", "isotope": "63Cu", "quadrupole_coupling_size_MHz": 12.5, "highest_NQR_line_MHz": 6.85}}}, "structure": {"cell": {"a": 8.613, "b": 3.716, "c": 6.067, "beta": 133.84}, "sites": [["Ta", "2a", 0, 0, 0], ["Pd", "4i", 0.4057, 0, 0.2028], ["Cu", "4i", 0.1999, 0, 0.5917]], "relaxed_in": "r²SCAN", "starting_structure": "a calculated one from the Alexandria database"}, "ground_state": {"method": "r²SCAN", "program": "our DFT code", "energy_above_hull_meV_per_atom": 24, "magnetic_order": "none"}, "notes_on_the_results": {"notes": ["By Löwdin's projections, Cu's d orbitals hold 9.69 electrons, and dxy + dx²−y² − (dxz + dyz)/2 − dz² is −0.05, with z along the axis of Vzz. These counts move charge from anions to cations, so they compare only between sites with like neighbours, and to about 0.03 electron. A positive imbalance makes Vzz more positive, but uneven p orbitals, which aren't counted, often outweigh it.", "At Ta and Pd, a coarser mesh of k-points may change the gradient by up to a quarter, or by 0.04 × 10²¹ V/m² where it is small."]}, "run_times": {"this_property": ["Our DFT code, r²SCAN single point with electric field gradients, 2 runs (5 atoms): 16 s (2,808 k-points) and 31 s (6,000 k-points) on 16 vCPUs (AMD EPYC).", "Our DFT code, r²SCAN single point (5 atoms, 1,296 k-points): 38 s on 4 vCPUs (AMD EPYC).", "Together these used 15 vCPU-minutes."]}}